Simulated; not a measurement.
{"formula": "Au5In2Sb2", "space_group": "P-1", "property": "Mössbauer parameters", "of": {"nucleus": "197Au"}, "method": {"name": "r²SCAN", "program": "dft", "known_error": "Those of linear gold(I) were 11 to 38% too small, and those of square-planar gold(III) up to 1.9 mm/s off, most of all where the measured one is near zero."}, "notes": ["Spin–orbit coupling is left out, which can move the gradients at and beside Au, In and Sb. In our tests it moved some heavy elements' by next to nothing, and Bi's in Bi₂Se₃ by over half.", "Where the asymmetry is near 1, the signs and Vzz's axis say little.", "The line was fitted to shifts from −1.47 to +2.45 mm/s, so one outside that range may be further off.", "The remaining notes are on the crystal's structure and ground state.", "The crystal's structure is within 0.1 Å of space group C2/m."], "caution": "Some of these results are doubtful; see the notes after them.", "structure": {"cell": {"a": 4.11, "b": 6.877, "c": 8.644, "alpha": 116.71, "beta": 90.51, "gamma": 107.23}, "sites": [["Au", "1a", 0, 0, 0], ["Au", "2i", 0.341, 0.6814, 0.2248], ["Au", "2i", 0.3275, 0.6557, 0.5483], ["In", "2i", 0.3241, 0.6491, 0.8823], ["Sb", "2i", 0.0137, 0.0271, 0.3265]], "relaxed_in": "r²SCAN", "starting_structure": "a calculated one from the Alexandria database"}, "values": {"sites": {"Au1": {"isomer_shift_mm_per_s": null, "quadrupole_splitting_mm_per_s": -2.26, "Vzz_1e21_V_per_m2": -21.0, "asymmetry": 0.26, "Vzz_axis": "towards a neighbouring Sb"}, "Au2": {"isomer_shift_mm_per_s": null, "quadrupole_splitting_mm_per_s": 0.43, "Vzz_1e21_V_per_m2": 4.02, "asymmetry": 0.08, "Vzz_axis": "at 76° to its shortest bond (to In)"}, "Au3": {"isomer_shift_mm_per_s": null, "quadrupole_splitting_mm_per_s": 1.45, "Vzz_1e21_V_per_m2": 12.2, "asymmetry": 0.87, "Vzz_axis": "along its bonds to Au and In"}}}, "ground_state": {"method": "r²SCAN", "program": "dft", "energy_above_hull_meV_per_atom": 45, "magnetic_order": "none"}, "notes_on_the_results": {"notes": ["The parameters are for atoms at rest. Velocities are for the γ ray of 77.3 keV. The splitting has the sign of eQVzz, for the ground level's tabulated quadrupole moment Q of +547 mb (Stone, IAEA, INDC(NDS)-0833, 2021). A site's number counts its element's sites in the structure's order.", "At Au1 the isomer shift comes out as +5.14 mm/s.", "At Au1, a coarser mesh of k-points changes the quadrupole splitting by 0.11 mm/s.", "At Au2 the isomer shift comes out as +4.61 mm/s.", "At Au2, a coarser mesh of k-points changes the quadrupole splitting by 0.04 mm/s.", "At Au3 the isomer shift comes out as +3.31 mm/s.", "By Löwdin's projections in the DFT code, Au1's d orbitals hold 9.63 electrons, and dxy + dx²−y² − (dxz + dyz)/2 − dz² is +0.06, with z along the axis of Vzz; Au2's d orbitals hold 9.68 electrons, and dxy + dx²−y² − (dxz + dyz)/2 − dz² is −0.04, with z along the axis of Vzz; Au3's d orbitals hold 9.66 electrons, and dxy + dx²−y² − (dxz + dyz)/2 − dz² is −0.06, with z along the axis of Vzz. These counts move charge from anions to cations, so they compare only between sites with like neighbours, and to about 0.03 electron. A positive imbalance makes Vzz more positive, but uneven p orbitals, which aren't counted, often outweigh it.", "The isomer shift is against a source in Pt, from the density at the nucleus by a straight line that is fitted to the measured shifts of 12 sites. It misses those by nearly a fifth of their range, so the shift isn't given as a value.", "The remaining notes are on the crystal's structure and ground state.", "The crystal's relaxation moved far from the starting structure."]}, "run_times": {"this_property": ["r²SCAN single point with electric field gradients (9 atoms, 2,040 k-points): 93 s on 16 vCPUs (Intel Xeon).", "r²SCAN single point with electric field gradients on a coarser k-mesh as a check (9 atoms, 1,040 k-points): 92 s on 16 vCPUs (Intel Xeon).", "r²SCAN single point (9 atoms, 420 k-points): 29 s on 16 vCPUs (Intel Xeon).", "Together these used 57 vCPU-minutes."]}}